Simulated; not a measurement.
{"formula": "WO(SO4)2", "space_group": "P2_1/c", "property": "electric field gradients and quadrupole couplings", "method": {"name": "r²SCAN+rVV10", "program": "dft", "known_error": "In our tests on 74 crystals, 83 quadrupole couplings of various elements lay typically 10% from the measured ones, and within 25% four times in five, though small ones can be far off."}, "notes": ["The gradients are for atoms at rest. Vzz is the tensor's principal value of largest size. A coupling is the size of eQVzz/h, for the isotope's tabulated quadrupole moment Q (Stone, IAEA, INDC(NDS)-0833, 2021). A site's number counts its element's sites in the structure's order.", "Spin–orbit coupling is left out, which can move the gradients at and beside W. In our tests it moved some heavy elements' by next to nothing, and Bi's in Bi₂Se₃ by over half.", "We haven't compared a gradient at W with measurement, so the known error doesn't cover it.", "The remaining notes are on the crystal's structure and ground state.", "In a wide-gap oxide of Ti, V, Nb, Ta, Mo or W, the gap in r²SCAN+rVV10 is typically 0 to 15% below the measured edge of absorption, by our tests.", "With spin–orbit coupling a gap in r²SCAN+rVV10 is usually too narrow, so it needn't be nearer the real one than the gap without."], "caution": "The crystal's structure or ground state is in some doubt; see the notes after the results.", "values": {"sites": {"W": {"Vzz_1e21_V_per_m2": -9.96, "asymmetry": 0.65}, "S1": {"Vzz_1e21_V_per_m2": -5.44, "asymmetry": 0.22, "isotope": "33S", "quadrupole_coupling_size_MHz": 9.12, "highest_NQR_line_MHz": 4.6}, "S2": {"Vzz_1e21_V_per_m2": -5.36, "asymmetry": 0.37, "isotope": "33S", "quadrupole_coupling_size_MHz": 8.99, "highest_NQR_line_MHz": 4.6}, "O1": {"Vzz_1e21_V_per_m2": 12.1, "asymmetry": 0.77, "Vzz_axis": "at 21° to its shortest bond (to S)", "isotope": "17O", "quadrupole_coupling_size_MHz": 7.49, "highest_NQR_line_MHz": 2.06}, "O2": {"Vzz_1e21_V_per_m2": 12.3, "asymmetry": 0.78, "Vzz_axis": "at 22° to its shortest bond (to S)", "isotope": "17O", "quadrupole_coupling_size_MHz": 7.61, "highest_NQR_line_MHz": 2.09}, "O3": {"Vzz_1e21_V_per_m2": 15.2, "asymmetry": 0.41, "Vzz_axis": "towards a neighbouring S", "isotope": "17O", "quadrupole_coupling_size_MHz": 9.43, "highest_NQR_line_MHz": 2.74}, "O4": {"Vzz_1e21_V_per_m2": 14.4, "asymmetry": 0.2, "Vzz_axis": "towards a neighbouring S", "isotope": "17O", "quadrupole_coupling_size_MHz": 8.9, "highest_NQR_line_MHz": 2.65}, "O5": {"Vzz_1e21_V_per_m2": 12.2, "asymmetry": 0.74, "Vzz_axis": "at 23° to its shortest bond (to S)", "isotope": "17O", "quadrupole_coupling_size_MHz": 7.57, "highest_NQR_line_MHz": 2.09}, "O6": {"Vzz_1e21_V_per_m2": 10.8, "asymmetry": 0.36, "Vzz_axis": "towards a neighbouring S", "isotope": "17O", "quadrupole_coupling_size_MHz": 6.66, "highest_NQR_line_MHz": 1.95}, "O7": {"Vzz_1e21_V_per_m2": 12.3, "asymmetry": 0.73, "Vzz_axis": "at 22° to its shortest bond (to S)", "isotope": "17O", "quadrupole_coupling_size_MHz": 7.59, "highest_NQR_line_MHz": 2.1}, "O8": {"Vzz_1e21_V_per_m2": -6.0, "asymmetry": 0.11, "Vzz_axis": "towards a neighbouring W", "isotope": "17O", "quadrupole_coupling_size_MHz": 3.71, "highest_NQR_line_MHz": 1.11}, "O9": {"Vzz_1e21_V_per_m2": 11.2, "asymmetry": 0.41, "Vzz_axis": "towards a neighbouring S", "isotope": "17O", "quadrupole_coupling_size_MHz": 6.91, "highest_NQR_line_MHz": 2.01}}}, "structure": {"cell": {"a": 7.429, "b": 11.686, "c": 8.97, "beta": 124.24}, "sites": [["W", "4e", 0.1699, 0.1476, 0.2518], ["S", "4e", 0.0477, 0.6725, 0.0868], ["S", "4e", 0.3146, 0.5255, 0.6395], ["O", "4e", 0.0295, 0.7489, 0.7127], ["O", "4e", 0.059, 0.0683, 0.3919], ["O", "4e", 0.1152, 0.2124, 0.6032], ["O", "4e", 0.1481, 0.5925, 0.484], ["O", "4e", 0.2535, 0.5203, 0.7778], ["O", "4e", 0.2592, 0.6577, 0.1283], ["O", "4e", 0.2733, 0.1023, 0.0912], ["O", "4e", 0.4043, 0.1962, 0.4315], ["O", "4e", 0.4703, 0.0621, 0.7884]], "relaxed_in": "r²SCAN+rVV10", "starting_structure": "a measured one from the Crystallography Open Database"}, "ground_state": {"method": "r²SCAN+rVV10", "program": "dft", "energy_above_hull_meV_per_atom": 0, "magnetic_order": "none"}, "notes_on_the_results": {"notes": ["By Löwdin's projections, O2's p orbital along the axis of Vzz holds 1.42 electrons, and the two across it 1.73 each on average; O3's p orbital along the axis of Vzz holds 1.42 electrons, and the two across it 1.76 each on average; O4's p orbital along the axis of Vzz holds 1.46 electrons, and the two across it 1.79 each on average. These counts move charge from anions to cations, so they compare only between sites with like neighbours, and to about 0.03 electron. In our tests such counts followed large changes of a gradient, but not always those of about 10%.", "The remaining notes are on the crystal's structure and ground state.", "The ground state's band edges weren't searched for again with spin–orbit coupling, so its gap with that may be too wide."]}, "run_times": {"this_property": ["r²SCAN+rVV10 single point with electric field gradients (48 atoms, 60 k-points): 26 s on 16 vCPUs (AMD EPYC).", "r²SCAN+rVV10 single point (48 atoms, 60 k-points): 33 s on 16 vCPUs (AMD EPYC).", "Together these used 16 vCPU-minutes."]}}